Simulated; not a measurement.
{"formula": "Bi2O2S", "space_group": "Pnnm", "property": "lattice thermal conductivity", "of": {"temperature_K": 600}, "method": {"name": "the phonons' Boltzmann equation with three-phonon, four-phonon and isotope scattering, and wave-like tunnelling between branches, on forces from r²SCAN", "program": "The DFT code, phono3py 4.13 and FourPhonon 1.3, with our own scripts for the force constants", "known_error": "In our tests near 300 K, some in PBEsol, crystals that were too anharmonic for this method or had imaginary modes came out at 0.3 to 4 times the measured value."}, "notes": ["The crystal is taken as perfectly ordered, and any mixing of its elements on one kind of site, as in a solid solution, would usually lower the conductivity, and greatly if their masses differ widely.", "Wavevectors q are in the reciprocal axes of the conventional cell.", "The vibrations are calculated without spin–orbit coupling, which can shift them with such heavy atoms.", "The remaining notes are on the crystal's structure and ground state.", "Without spin–orbit coupling, the gap in r²SCAN of a compound of Pb, Bi or Po can be far wider than the real one, as it is in PbTe and Bi₂Te₃.", "With spin–orbit coupling a gap in r²SCAN is usually too narrow, so it needn't be nearer the real one than the gap without."], "caution": "Some of these results are doubtful; see the notes after them.", "values": {"conductivity_W_per_m_K": null}, "structure": {"cell": {"a": 3.92, "b": 11.965, "c": 3.849}, "sites": [["Bi", "4g", 0.1111, 0.3556, 0], ["O", "4g", 0.4232, 0.7486, 0], ["S", "2a", 0, 0, 0]], "relaxed_in": "r²SCAN", "starting_structure": "a calculated one from the Materials Project"}, "ground_state": {"method": "r²SCAN", "program": "dft", "energy_above_hull_meV_per_atom": 0, "magnetic_order": "none"}, "notes_on_the_results": {"notes": ["The conductivity isn't settled, since at 600 K the calculated widths of its phonons are on average 25.1% of their frequencies, counting none as over 100%, and we trust this perturbation theory only up to 8%. Without four-phonon scattering, whose calculated rates are unsure once they are so high, the mean width would be 14.4%. The fitted force constants give no imaginary phonon.", "The solution itself came to 0.88 W/(m K), as a mean over directions. That and the figures below may be far off, and count as no values. In our tests, crystals that were too anharmonic mostly came out at 0.4 to 0.9 times their measured conductivities, but CuI at 4 times. The force constants were fitted to the forces in 128 randomly displaced supercells, with Born charges found by perturbation theory with r²SCAN.", "By direction, the solution came to 0.92 W/(m K) along a, 0.64 along b and 1.08 along c.", "The heat capacity is 2.22 MJ/(m³ K). In displacements as large as classical thermal motion's, the cubic forces are 23% of the harmonic ones. The strongest bonds set that figure, which says little of a loosely held atom. Over all the modes, most of which carry little heat, the phonons' widths are on average 25.1% of their frequencies, and would be 14.4% without four-phonon scattering. Four-phonon collisions make 36% of the scattering of those that carry the heat.", "Half of the heat is carried by phonons below 110 cm⁻¹, and nine tenths below 402, in a spectrum that reaches 543. Half is carried by free paths of over 0.37 nm, in modes that hold 20% of the heat capacity. Half is carried by phonons that are faster than 2.0 km/s, and half by those that live longer than 0.20 ps. These medians follow whichever modes still carry the heat, so more scattering can raise them.", "By frequency, in steps of 50 cm⁻¹ from zero, the shares of the heat are 25, 23, 10, 7, 2, 8, 9, 6, 4 and 5%, with 1% above 500. By branch, counted from the lowest at each wavevector, the first 6 carry 8, 8, 5, 6, 5 and 4%, and the other 24 together 65%.", "These are the 8 modes with the largest shares of the heat on this mesh of 975 wavevectors, each with its number of equivalent wavevectors, its frequency, speed and lifetime, and their joint share: branch 4 at q = (0, 1/5, 0), ×2, 21 cm⁻¹, 3.3 km/s, 6.0 ps, 1.4%; branch 2 at q = (0, 0, 1/15), ×2, 12 cm⁻¹, 2.3 km/s, 9.1 ps, 1.1%; branch 2 at q = (0, 1/5, 1/15), ×4, 17 cm⁻¹, 1.9 km/s, 5.2 ps, 0.7%; branch 1 at q = (0, 1/5, 1/15), ×4, 16 cm⁻¹, 2.1 km/s, 4.0 ps, 0.7%; branch 1 at q = (1/13, 1/5, 1/15), ×8, 17 cm⁻¹, 1.6 km/s, 3.5 ps, 0.6%; branch 2 at q = (1/13, 0, 1/15), ×4, 16 cm⁻¹, 1.8 km/s, 4.2 ps, 0.6%; branch 4 at q = (0, 1/5, 1/15), ×4, 25 cm⁻¹, 2.2 km/s, 2.8 ps, 0.5%; branch 2 at q = (1/13, 1/5, 1/15), ×8, 20 cm⁻¹, 1.6 km/s, 2.4 ps, 0.5%. The modes nearest Γ also stand for the longer waves that the mesh misses, so their shares, and those of the lowest frequencies, depend on the mesh. The four-phonon rates are sampled at random, so the lifetime and share of a mode that is scattered mostly that way can be far off.", "It would be 35% higher without four-phonon scattering, the same with one isotope of each element, and 2% lower by relaxation times, which treat every collision as resisting the flow. Tunnelling between modes gives 56% of it, or 0.50 W/(m K), which is left out of the shares of the heat above. Tunnelling isn't calculated again for any figure in grains, with one isotope or without four-phonon scattering. In grains of 100 nm, whose walls scatter every phonon, it is 0.87 W/(m K), or 99% as much.", "At 600 K its phonons are strongly damped. Heat then also shifts their frequencies, which is left out, and can change the value by a third or more.", "A separate calculation of its harmonic spectrum, by frozen waves, found no imaginary mode at its own wavevectors."]}, "run_times": {"this_property": ["Drawing of randomly displaced supercells: 1 s on 4 vCPUs (Intel Xeon).", "r²SCAN single point, 106 runs: from 7 s (30 atoms, 20 k-points) to 30 s (40 atoms, 15 k-points) on 16 vCPUs, summing to 19 min.", "r²SCAN single point, 26 runs: from 12 s to 38 s (both of those: 30 atoms, 12 k-points) on 4 vCPUs, summing to 7.7 min.", "r²SCAN DFPT permittivity and Born charges with their ground state (10 atoms, 100 k-points, 400-point k-mesh for the field's response in a reduced basis): 52 s on 16 vCPUs (AMD EPYC).", "phono3py and FourPhonon, phonon Boltzmann transport with three-phonon scattering and randomly sampled four-phonon processes, after a fit of force constants to given forces (10 atoms, 975 three-phonon q-points): 5.3 min on 16 vCPUs (AMD EPYC).", "Together these used 7.1 vCPU-hours."]}}